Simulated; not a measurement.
{"property": "formation energy and charge levels of a defect in a 2D semiconductor or insulator", "host": "monolayer MoS₂ (2H)", "formula": "MoS2", "defect": "Pt on a site of Mo beside O on a site of S", "symbol": "Pt_Mo–O_S", "series": ["Atoms on a site of Mo, beside O on a site of S, in monolayer MoS₂, with what is put in changing", "Monolayers with Pt on the site of a cation beside O on the site of an anion, with the host changing"], "method": "Plane-wave PAW DFT in our DFT code, on a free-standing monolayer that repeats only in its plane, with no symmetry and no vibrations. r²SCAN+rVV10 made 87 rough relaxations in a cell of 48 sites at one k-point, from different sites, remade bonds, random moves and net spins, and from the lowest neutral shapes among 120 relaxations in a learned potential. The search had no starts from the learned potential PET-MAD. In 3,051 other cases its starts gave a neutral form over 0.1 eV (4% of a typical gap) below the other first starts' in 1.0%, and such a form of another defect in 2.4%. That test covered only neutral states. r²SCAN+rVV10 relaxed the lowest few at each charge in the main cell of 108 sites at Γ, and HSE06, which has no dispersion here, relaxed the lowest few of those, and each charge's shape at the next. r²SCAN+rVV10 also tried HSE06's lowest. rev-vdW-DF2 relaxed only r²SCAN+rVV10's lowest, or failing that HSE06's. Each of these three functionals has its own lattice, which is held. Forces were brought under 0.025 eV/Å. The charges from −2 to +2 were tried. The screened hybrid is a single point on HSE06's structure. It is r²SCAN with a share of exact exchange that follows the sheet's calculated screening, from 6% at short range to 100% at long range. Spin–orbit coupling is only in the values that name it, which are single points with any moment along the normal. Each listed charge's lowest state in the main cell was tested by our DFT code's search for lower electronic states. A charged cell is corrected to a lone defect by our own form of the dielectric-slab correction (after Komsa and others, Phys. Rev. X 4, 031044), with r²SCAN+rVV10's static polarisabilities and the far atoms' potentials. The large cell has 243 sites.", "lab_check_and_known_error": "This kind missed its lab check for levels, sites and ionisation energies, and passed it for the type of doping. The levels were measured by tunnelling in Mo and W dichalcogenides on substrates, while these sheets are free, and are themselves uncertain by 0.1 to 0.35 eV. With spin–orbit shifts added, HSE06's one-electron levels missed 21 measured depths by 0.30 eV on average (14% of the gap, against a mark of 10%), mostly by being shallower, and ordered 87% of clearly different pairs rightly. Its charge transition levels missed 12 by 0.29 eV (15%), the screened hybrid's by 0.27 (14%), and both ordered only 55% rightly. HSE06 had the measured type of doping in 24 of 26 cases, and the site, shape or spin in 10 of 14, some of them measured on thicker crystals, and two hosts' ionisation energies missed by 3% on average. Before doubtful measurements were set aside those were 25 of 29, 10 of 15 and, for three hosts, 6%. No formation energy was checked against a measurement. In r²SCAN+rVV10, and mostly in Mo and W dichalcogenides, a cell about twice as large moved formation energies and levels by 0.02 eV on average (under 1% of the mean energy or gap), though a shallow carrier's can move by 0.2. In that functional VASP repeated 49 formation energies to 0.02 eV on average (0.7% of their mean size), and 99 levels to under 0.01 eV (0.3% of the gap). In 59 cases from across this kind, a search with three times the starts found an HSE06 state that was over 0.1 eV lower (4% of a typical gap) at 10 of 195 charges, by up to 0.85 eV, though at none in a Mo or W dichalcogenide.", "definitions": "A defect counts as named while its guests stay near their sites and no other atom leaves its own by most of a bond. Other defects of the same atoms, such as swaps, weren't searched in full. Charge transition levels are thermodynamic, between the lowest shapes and spins found at each charge, and include the weakly screened energy of charging a sheet in vacuum. Of the band gaps, only the screened hybrid's and G₀W₀'s have that energy too, so a level just beyond another method's edge (a negative depth) can be inside a free sheet's gap. The screened hybrid's depths can be a few tenths of an eV too large, as its gap is mostly wider than G₀W₀'s and lacks spin–orbit coupling. A substrate or a dielectric would narrow the gap, and make donors and acceptors shallower. A carrier spreads over the cell if its mean weight on the outer half of the atoms is over 60% of that on all. A charge that is only such a carrier isn't counted, and a method that doesn't hold a charge has no value for its levels. A defect that is positive at mid-gap acts as a donor, and one that is negative as an acceptor, while a neutral one may still be a deep trap. There two charges are given where a level lies within 0.1 eV, and a neutral defect's spread carrier counts as given up. The screening length is 2π times the in-plane polarisability. One-electron levels are Kohn–Sham eigenvalues above that method's valence band, aligned by the far atoms with no charge correction. They're among the ten bands on either side of the last filled one, less those that spread over the cell. Without spin or spin–orbit coupling each holds two electrons. HSE06's solid reservoirs have r²SCAN+rVV10's cells, which are scaled to its own minimum unless they hold layers, chains or molecules. In a limit that is rich in one of the host's elements, the monolayer sets the other's, and no further compound is considered. A method in which the monolayer is unstable against its elements has no such limits. Heights count from the bent sheet, and nearest atoms are in Å from the defect's middle, with z along the normal. Moments are Hirshfeld's. A small v is a vacancy.", "notes": ["HSE06 suits metals poorly, so its formation energies that rest on metallic Pt are less sure, though the levels don't rest on that. In HSE06, r²SCAN+rVV10 and rev-vdW-DF2 that metal has a cohesion of about 4.9, 6.1 and 5.9 eV an atom.", "Pt_Mo–O_S(0) has another spin within 0.05 eV in HSE06, so its spin is undecided.", "Pt_Mo–O_S(0) has opposed moments in HSE06, which favours them, so it may be a broken-symmetry stand-in for the true spin state. Its largest moment is 0.4 μB there, and 0.0 in r²SCAN+rVV10.", "In HSE06 the level to the charge -2 lies well inside the conduction band, and isn't listed."], "host_values": {"lattice_constants_Å": {"HSE06": [3.15], "r²SCAN+rVV10": [3.172], "rev-vdW-DF2": [3.17]}, "bonds_in_HSE06_Å": {"Mo–S": [2.39]}, "band_gap_eV": {"HSE06": 2.22, "screened hybrid": 2.75, "r²SCAN+rVV10": 1.77, "rev-vdW-DF2": 1.73, "r²SCAN+rVV10 with spin–orbit coupling": 1.73, "G₀W₀ from r²SCAN, on HSE06's structure": 2.49}, "valence_band_from_the_vacuum_eV": {"HSE06": -6.38, "screened hybrid": -6.66, "r²SCAN+rVV10": -6.16, "rev-vdW-DF2": -6.16, "r²SCAN+rVV10 with spin–orbit coupling": -6.12}, "static_screening_length_in_r²SCAN+rVV10_Å": 42.2, "formation_energy_eV_per_formula_unit": {"HSE06": -2.92, "r²SCAN+rVV10": -2.78, "rev-vdW-DF2": -2.68}}, "formation_energy_when_neutral_eV": {"from fcc Pt, O₂ gas, bcc Mo and α-S": {"HSE06": 3.73, "r²SCAN+rVV10": 3.35, "rev-vdW-DF2": 3.17, "r²SCAN+rVV10 in the large cell": 3.35}, "on the two limits": "They are lower bounds, since a guest's own compounds with the host's elements may form first, which can raise them by several eV.", "Mo-rich, with Pt from fcc Pt and O from O₂ gas": {"HSE06": 2.27, "r²SCAN+rVV10": 1.96, "rev-vdW-DF2": 1.83}, "S-rich, with Pt from fcc Pt and O from O₂ gas": {"HSE06": 0.81, "r²SCAN+rVV10": 0.57, "rev-vdW-DF2": 0.49}}, "energy_to_part_it_into_its_two_neutral_defects_eV": {"HSE06": 0.35, "r²SCAN+rVV10": 0.28, "rev-vdW-DF2": 0.33}, "charge_with_the_Fermi_level_at_mid_gap": {"HSE06": "0", "screened hybrid": "0", "r²SCAN+rVV10": "0", "rev-vdW-DF2": "0"}, "charges_stable_within_the_gap": {"HSE06": [1, 0, -1], "screened hybrid": [1, 0, -1]}, "charge_transition_levels": [{"transition": "(+2/+1)", "from_the_vacuum_eV": {"HSE06": -6.79, "screened hybrid": -6.77, "r²SCAN+rVV10": -6.77, "rev-vdW-DF2": -6.75, "r²SCAN+rVV10 with spin–orbit coupling": -6.78, "r²SCAN+rVV10 in the large cell": -6.79}, "above_the_valence_band_eV": {"HSE06": -0.41, "screened hybrid": -0.11, "r²SCAN+rVV10": -0.61, "rev-vdW-DF2": -0.59, "r²SCAN+rVV10 with spin–orbit coupling": -0.66, "r²SCAN+rVV10 in the large cell": -0.63}, "below_the_conduction_band_eV": {"HSE06": 2.64, "screened hybrid": 2.87, "r²SCAN+rVV10": 2.38, "rev-vdW-DF2": 2.31, "r²SCAN+rVV10 with spin–orbit coupling": 2.39, "r²SCAN+rVV10 in the large cell": 2.4}}, {"transition": "(+1/0)", "from_the_vacuum_eV": {"HSE06": -5.74, "screened hybrid": -5.74, "r²SCAN+rVV10": -5.75, "rev-vdW-DF2": -5.84, "r²SCAN+rVV10 with spin–orbit coupling": -5.75, "r²SCAN+rVV10 in the large cell": -5.75}, "above_the_valence_band_eV": {"HSE06": 0.63, "screened hybrid": 0.92, "r²SCAN+rVV10": 0.41, "rev-vdW-DF2": 0.32, "r²SCAN+rVV10 with spin–orbit coupling": 0.37, "r²SCAN+rVV10 in the large cell": 0.41}, "below_the_conduction_band_eV": {"HSE06": 1.59, "screened hybrid": 1.84, "r²SCAN+rVV10": 1.35, "rev-vdW-DF2": 1.41, "r²SCAN+rVV10 with spin–orbit coupling": 1.36, "r²SCAN+rVV10 in the large cell": 1.36}}, {"transition": "(0/-1)", "from_the_vacuum_eV": {"HSE06": -4.73, "screened hybrid": -4.71, "r²SCAN+rVV10": -4.78, "rev-vdW-DF2": -4.74, "r²SCAN+rVV10 with spin–orbit coupling": -4.77, "r²SCAN+rVV10 in the large cell": -4.77}, "above_the_valence_band_eV": {"HSE06": 1.65, "screened hybrid": 1.95, "r²SCAN+rVV10": 1.38, "rev-vdW-DF2": 1.42, "r²SCAN+rVV10 with spin–orbit coupling": 1.35, "r²SCAN+rVV10 in the large cell": 1.39}, "below_the_conduction_band_eV": {"HSE06": 0.58, "screened hybrid": 0.8, "r²SCAN+rVV10": 0.38, "rev-vdW-DF2": 0.3, "r²SCAN+rVV10 with spin–orbit coupling": 0.38, "r²SCAN+rVV10 in the large cell": 0.38}}], "agreement_of_the_methods": "HSE06, r²SCAN+rVV10 and rev-vdW-DF2 agree on the sign of the formation energy from the elements, and span 0.56 eV, or 15% of the largest. HSE06, screened hybrid, r²SCAN+rVV10 and rev-vdW-DF2 agree on its charge at mid-gap. From the vacuum, the 4 functionals' (+2/+1) levels span 0.04 eV, or 2% of HSE06's gap. From the vacuum, the 4 functionals' (+1/0) levels span 0.10 eV, or 5% of HSE06's gap. From the vacuum, the 4 functionals' (0/-1) levels span 0.07 eV, or 3% of HSE06's gap.", "states": [{"charge": 2, "method": "HSE06", "net_spin_μB": 0, "structure": "One Pt lies 0.27 Å along the normal and 0.33 Å sideways from a site of Mo, with 5 S at 2.31 (×2), 2.38 (×2) and 2.48 Å and 5 Mo at 2.92 (×2), 3.19 (×2) and 3.48 Å. One O lies 0.36 Å inwards and 0.40 Å sideways from a site of S, with 2 Mo at 1.94 Å. The two sites are 2.39 Å apart. The Pt and the O are 2.95 Å apart.", "Bader_charges_e": ["Pt +0.17", "O -1.01"], "one_electron_levels_in_the_gap_eV": {"HSE06": ["0.97: empty, 56% on Mo, 34% on S, 8% on Pt", "1.28: empty, 56% on Mo, 32% on S, 9% on Pt", "1.54: empty, 49% on Mo, 35% on S, 14% on Pt", "2.05: empty, 45% on Mo, 40% on S, 14% on Pt", "2.11: empty, 43% on Mo, 42% on S, 14% on Pt"], "r²SCAN+rVV10 with spin–orbit coupling": ["0.46 (×2): empty", "0.76 (×2): empty", "1.04 (×2): empty", "1.47 (×2): empty", "1.54 (×2): empty"]}, "charge_correction_eV": 2.97, "nearest_atoms": ["Pt 0.00 -1.27 -0.34", "O 0.00 1.27 1.17", "Mo 1.47 1.86 0.05", "Mo -1.47 1.85 0.04", "S 1.54 -1.83 1.39", "S -1.55 -1.83 1.39", "S 1.73 -1.94 -1.73", "S -1.73 -1.94 -1.73", "S 0.00 0.88 -1.56", "S -1.57 3.66 1.58", "S 1.57 3.66 1.58", "Mo -1.61 -3.71 -0.11", "Mo 1.61 -3.71 -0.11", "S -3.06 0.86 1.55", "S 3.07 0.87 1.55", "Mo -3.16 -0.96 -0.05", "Mo 3.16 -0.96 -0.05", "Mo 0.00 4.55 0.01", "S 0.00 -4.64 -1.64"]}, {"charge": 1, "method": "HSE06", "net_spin_μB": 1, "structure": "One Pt lies 0.26 Å along the normal and 0.43 Å sideways from a site of Mo, with 5 S at 2.30, 2.32, 2.34, 2.38 and 2.49 Å and 5 Mo at 2.83, 2.90, 3.08, 3.37 and 3.46 Å. One O lies 0.38 Å inwards and 0.35 Å sideways from a site of S, with 2 Mo at 1.92 and 1.97 Å. The two sites are 2.39 Å apart. The Pt and the O are 2.98 Å apart.", "largest_moments_μB": ["Mo 0.39", "Mo 0.38", "Mo 0.06", "Pt 0.06"], "Bader_charges_e": ["Pt +0.19", "O -1.01"], "one_electron_levels_in_the_gap_eV": {"HSE06": ["0.25: up, filled, 60% on Mo, 32% on S, 5% on Pt", "1.42: up, empty, 57% on Mo, 32% on S, 9% on Pt", "1.71: up, empty, 49% on Mo, 36% on S, 14% on Pt", "2.11: up, empty, 75% on Mo, 22% on S", "1.31: down, empty, 58% on Mo, 33% on S, 7% on Pt", "1.61: down, empty, 55% on Mo, 33% on S, 9% on Pt", "1.79: down, empty, 51% on Mo, 34% on S, 13% on Pt"], "r²SCAN+rVV10 with spin–orbit coupling": ["0.26: filled", "0.77: empty", "0.88: empty", "1.05: empty", "1.21: empty", "1.27: empty", "1.59: empty"]}, "charge_correction_eV": 0.74, "nearest_atoms": ["Pt 0.08 -1.29 -0.32", "O -0.08 1.29 1.16", "Mo 1.38 1.89 0.05", "Mo -1.58 1.91 0.04", "S -1.55 -1.69 1.37", "S 1.76 -1.93 -1.77", "S -1.73 -1.82 -1.69", "S -0.09 0.88 -1.53", "S 1.56 -1.83 1.41", "Mo 1.60 -3.67 -0.12", "Mo -1.65 -3.61 -0.10", "S -1.63 3.72 1.58", "S 1.50 3.70 1.58", "S 3.00 0.90 1.54", "Mo 3.13 -0.92 -0.06", "S -3.17 0.95 1.55", "Mo -3.25 -0.84 -0.05", "Mo -0.06 4.61 0.01", "S -0.05 -4.57 -1.63", "S -0.03 -4.50 1.45"]}, {"charge": 0, "method": "HSE06", "net_spin_μB": 0, "structure": "One Pt lies 0.26 Å along the normal and 0.51 Å sideways from a site of Mo, with 5 S at 2.31 (×2), 2.35 (×2) and 2.51 Å and 4 Mo at 2.80 (×2) and 3.29 (×2) Å. One O lies 0.40 Å inwards and 0.31 Å sideways from a site of S, with 2 Mo at 1.95 Å. The two sites are 2.39 Å apart. The Pt and the O are 3.02 Å apart.", "largest_moments_μB": ["Mo 0.38", "Mo -0.37", "Mo -0.31", "Mo 0.30"], "Bader_charges_e": ["Pt +0.23", "O -1.02"], "one_electron_levels_in_the_gap_eV": {"HSE06": ["0.02: up, filled, 56% on Mo, 36% on S, 7% on O", "0.57: up, filled, 57% on Mo, 33% on S, 7% on Pt", "1.67: up, empty, 60% on Mo, 31% on S, 6% on Pt", "1.96: up, empty, 51% on Mo, 34% on S, 13% on Pt", "0.02: down, filled, 56% on Mo, 36% on S, 7% on O", "0.58: down, filled, 57% on Mo, 33% on S, 7% on Pt", "1.67: down, empty, 61% on Mo, 31% on S, 6% on Pt", "1.96: down, empty, 51% on Mo, 34% on S, 13% on Pt"], "r²SCAN+rVV10 with spin–orbit coupling": ["0.07 (×2): filled", "0.63 (×2): filled", "1.12 (×2): empty", "1.43 (×2): empty"]}, "nearest_atoms": ["Pt 0.00 -1.32 -0.33", "O 0.00 1.32 1.14", "Mo -1.49 1.95 0.04", "Mo 1.49 1.95 0.04", "S 1.58 -1.68 1.37", "S -1.58 -1.69 1.37", "S 0.00 0.90 -1.51", "S 1.76 -1.80 -1.73", "S -1.77 -1.81 -1.74", "Mo -1.64 -3.57 -0.11", "Mo 1.65 -3.57 -0.11", "S -1.56 3.77 1.58", "S 1.57 3.77 1.58", "S 3.10 1.00 1.54", "S -3.10 0.99 1.54", "Mo -3.23 -0.80 -0.06", "Mo 3.23 -0.80 -0.06", "S 0.00 -4.49 -1.63", "Mo 0.00 4.67 0.02", "S 0.00 -4.42 1.44"], "next_states_found": [{"higher_by_eV": {"HSE06": 0.04}, "net_spin_μB": 2, "structure": "One Pt lies 0.25 Å along the normal and 0.48 Å sideways from a site of Mo, with 5 S at 2.31 (×2), 2.34 (×2) and 2.53 Å and 4 Mo at 2.81 (×2) and 3.29 (×2) Å. One O lies 0.39 Å inwards and 0.32 Å sideways from a site of S, with 2 Mo at 1.96 Å. The two sites are 2.39 Å apart. The Pt and the O are 3.00 Å apart."}]}, {"charge": -1, "method": "HSE06", "net_spin_μB": 1, "structure": "One Pt lies 0.25 Å along the normal and 0.56 Å sideways from a site of Mo, with 5 S at 2.31 (×2), 2.33 (×2) and 2.55 Å and 4 Mo at 2.76 (×2), 3.32 and 3.34 Å. One O lies 0.41 Å inwards and 0.29 Å sideways from a site of S, with 2 Mo at 1.94 Å. The two sites are 2.39 Å apart. The Pt and the O are 3.04 Å apart.", "largest_moments_μB": ["Mo 0.49", "Mo 0.47", "Mo -0.21", "Mo -0.15", "S 0.09", "Pt 0.08", "Mo 0.06"], "Bader_charges_e": ["Pt +0.25", "O -1.03"], "one_electron_levels_in_the_gap_eV": {"HSE06": ["0.13: up, filled, 55% on Mo, 35% on S, 10% on O", "0.71: up, filled, 57% on Mo, 36% on S, 6% on Pt", "0.88: up, filled, 57% on Mo, 33% on S, 7% on Pt", "2.09: up, empty, 52% on Mo, 34% on S, 13% on Pt", "0.11: down, filled, 51% on Mo, 36% on S, 12% on O", "0.91: down, filled, 63% on Mo, 31% on S, 5% on Pt", "1.84: down, empty, 66% on Mo, 24% on S, 6% on O, 5% on Pt", "2.12: down, empty, 44% on Mo, 42% on S, 14% on Pt"], "r²SCAN+rVV10 with spin–orbit coupling": ["0.16 (×2): filled", "0.69: filled", "0.88: filled", "0.93: filled", "1.37: empty", "1.59 (×2): empty"]}, "charge_correction_eV": 0.77, "nearest_atoms": ["Pt 0.00 -1.34 -0.32", "O 0.00 1.34 1.12", "Mo 1.48 1.98 0.05", "Mo -1.50 1.98 0.04", "S -1.59 -1.64 1.35", "S 1.59 -1.64 1.36", "S -0.01 0.92 -1.51", "S -1.78 -1.76 -1.73", "S 1.78 -1.76 -1.73", "Mo 1.66 -3.54 -0.12", "Mo -1.66 -3.53 -0.12", "S -1.57 3.80 1.58", "S 1.56 3.80 1.58", "S 3.10 1.03 1.54", "S -3.11 1.03 1.54", "Mo 3.27 -0.77 -0.07", "Mo -3.27 -0.76 -0.07", "S 0.00 -4.45 -1.63", "S 0.00 -4.37 1.43", "Mo 0.00 4.71 0.02"], "next_states_found": [{"higher_by_eV": {"HSE06": 0.38}, "net_spin_μB": 3, "structure": "One Pt lies 0.16 Å along the normal and 0.53 Å sideways from a site of Mo, with 5 S at 2.31 (×4) and 2.77 Å and 4 Mo at 2.80 (×2) and 3.27 (×2) Å. One O lies 0.43 Å inwards and 0.34 Å sideways from a site of S, with 2 Mo at 1.95 Å. The two sites are 2.39 Å apart. The Pt and the O are 2.98 Å apart."}]}], "lowest_neutral_shapes_of_the_search": [{"method": "r²SCAN+rVV10, roughly, in the small cell", "above_the_lowest_eV": 0.0, "net_spin_μB": 0, "structure": "One Pt lies 0.25 Å along the normal and 0.52 Å sideways from a site of Mo, with 5 S at 2.32 (×2), 2.35 (×2) and 2.51 Å and 4 Mo at 2.79, 2.85, 3.13 and 3.42 Å. One O lies 0.39 Å inwards and 0.31 Å sideways from a site of S, with 2 Mo at 1.92 and 1.99 Å. The two sites are 2.40 Å apart. The Pt and the O are 3.02 Å apart."}, {"method": "r²SCAN+rVV10, roughly, in the small cell", "above_the_lowest_eV": 0.42, "net_spin_μB": 0, "structure": "One Pt lies 0.36 Å along the normal and 0.59 Å sideways from a site of Mo, with 1 O at 2.14 Å, 4 S at 2.27, 2.32, 2.35 and 2.48 Å and 4 Mo at 2.70, 2.80, 3.13 and 3.44 Å. From it, that site's other neighbours are 1 S at 3.33 Å. One O lies 0.59 Å inwards and 0.19 Å sideways from a site of S, with 2 Mo at 2.00 and 2.04 Å and 1 Pt at 2.14 Å. The two sites are 2.40 Å apart. The Pt and the O are 2.15 Å apart."}], "run_times": ["r²SCAN+rVV10 single point in our DFT code (48 atoms): 16 s on 4 vCPUs (AMD EPYC).", "r²SCAN+rVV10 rough relaxations of the search, up to eight in turn, in our DFT code, 19 runs (48 atoms): 65 to 1,124 s each on 4 vCPUs (AMD EPYC 9755).", "relaxations with a learned potential, and not DFT (48 atoms): 10 s on one shared H100.", "r²SCAN+rVV10 single point in our DFT code, 7 runs (108 atoms): 28 to 164 s each on 16 vCPUs (AMD EPYC, AMD EPYC 9755).", "r²SCAN+rVV10 relaxation in our DFT code, 11 runs (108 atoms): 120 to 296 s each on 16 vCPUs (AMD EPYC 9755, Intel Xeon 6975P-C).", "HSE06 single point in our DFT code (108 atoms): 13 s on one H200.", "HSE06 relaxation in our DFT code, 14 runs (108 atoms): 14 to 103 s each on one H100.", "HSE06 search for a lower electronic state in our DFT code, 6 runs (108 atoms): 46 to 173 s each on one H100.", "r²SCAN+rVV10 search for a lower electronic state in our DFT code, 6 runs (108 atoms): 455 to 905 s each on 16 vCPUs (AMD EPYC 9755).", "screened hybrid single point in our DFT code (108 atoms): 24 s on one H200.", "screened hybrid single point with a search for a lower electronic state in our DFT code, 5 runs (108 atoms): 45 to 124 s each on one H100.", "rev-vdW-DF2 single point in our DFT code (108 atoms): 30 s on 16 vCPUs (AMD EPYC).", "rev-vdW-DF2 relaxation with a search for a lower electronic state in our DFT code, 5 runs (108 atoms): 114 to 408 s each on 16 vCPUs (AMD EPYC 9755).", "r²SCAN+rVV10 spin–orbit single point in our DFT code (108 atoms): 11 s on one H200.", "r²SCAN+rVV10 spin–orbit single point with a search for a lower electronic state in our DFT code, 5 runs (108 atoms): 20 to 43 s each on one H100.", "r²SCAN+rVV10 single point in our DFT code (243 atoms): 13 s on one H100.", "r²SCAN+rVV10 relaxation in our DFT code, 5 runs (243 atoms): 21 to 31 s each on one H100."]}